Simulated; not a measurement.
{"subject": "Segregation of W in place of Sc to the coincidence interface of Al3Sc(111) with two sheets of graphene", "series": ["Guests in place of Sc at the coincidence interface of Al3Sc(111) with two sheets of graphene, in which the guest changes", "W in place of Sc at the interfaces of Al3Sc (L12), in which the other material or the faces that meet changes"], "method": "Plane-wave PAW r²SCAN+rVV10, at a cutoff of 390 eV, with no spin–orbit coupling, zero-point energy or entropy. The periodic cell has 136 sites and one guest for every 0.87 nm² of the interface, 10.0 Å from its images. Its size is fixed, and its second interface, whose atoms are held, is 15.6 Å away across the Al3Sc. The learned potential PET-MAD proposed forms at the interface from 45 starts. r²SCAN+rVV10 relaxed 4 of those forms, mostly the likeliest to be lowest. The perfect crystal, in a cell of 108 sites, was searched likewise. Throughout, the perfect crystal included, the guest replaces one Sc atom. It may prefer another sort of site, which isn't compared here. A guest beside a vacancy wasn't tried, and a large one may lie lower there. Nor was it tried on the sites of the C or inside that, where it may lie lower. Relaxations ran to 0.015 eV/Å, looser than the program's default, on 4 k-points with a Gaussian smearing of 0.25 eV. Each energy is a single point on 28 k-points, at a smearing of 0.15 eV, with a search for lower electronic states, extrapolated to no smearing. In those the program solves a few k-points and interpolates to the rest, which isn't its default, and the search's trials take a coarser mesh. The other cells' meshes are about as dense. The other methods are such single points on r²SCAN+rVV10's lowest structures, scaled to their own volume of Al3Sc: rev-vdW-DF2 (390 eV, lengths × 1.0035) and RPBE+D4 (390 eV, lengths × 0.9961). Neighbours are an element's atoms up to 1.25 times as far as its nearest. A segregation energy is a form's energy less that of the guest's lowest form in the perfect crystal, so a negative one means that the interface binds it. Whether the guest would dissolve or precipitate isn't tested.", "known_errors": "In our tests on 6 cases at interfaces, twice the area moved the lowest segregation energy by 0.04 eV on average (8% of the mean size, and at most 0.11 eV), and the change in the work of separation by 0.07 eV on average (8% of the mean size, and at most 0.18 eV). Harder searches on other potentials found a form over 0.05 eV lower, in the bulk or at the interface, in none of 20 random cases, and on the faces in 4 of 20. None of those tests had a compound wire or SiO2. ", "lab_check": "Too few measurements could be compared to pass or fail our segregation energies at interfaces. Against the only one, a loosely measured enthalpy at Al's interface with Al₂O₃, r²SCAN bound the guest too weakly, by 57% of the measured size.", "clean_interface": {"method": "r²SCAN+rVV10", "surface_cells_of_wire_and_partner": [3, 16], "angle_between_their_shortest_lattice_vectors_deg": 30.0, "wire_strain_percent": 0, "partner_principal_strains_percent": [1.8, 1.8], "wire_thickness_A": 15.6, "partner_thickness_A": 7.0, "wire_atoms_in_a_full_layer": 12, "wire_atoms_added_at_the_interface": 0, "wires_outer_layers": [{"atoms": 12, "spacing_from_the_partners_first_layer_A": 3.65}], "pairs_across_the_interface": {"Al-C": {"shortest_A": 3.61}, "Sc-C": {"shortest_A": 3.73}}, "work_of_separation_J_m2": 0.34, "work_of_parting_one_layer_within_the_wire_J_m2": 2.62, "found_by": "learned potentials' searches over translations and the number of the wire's formula units, with the lowest forms relaxed in r²SCAN+rVV10. The orientation and termination were chosen, and the interface was kept sharp."}, "in_the_perfect_crystal": [{"form": "in place of Sc", "r²SCAN+rVV10": {"site_without_the_guest": {"neighbours": "12 Al at a mean 2.89 Å", "Voronoi_volume_A3": 17.0}, "guest_to_neighbours_A": {"Al": [2.83, 2.83, 2.83, 2.83, 2.84, 2.84, 2.84, 2.84, 2.84, 2.84, 2.84, 2.84]}, "guest_Voronoi_volume_A3": 16.1, "largest_move_of_the_host_A": 0.05, "guest_Bader_charge_e": -2.55}}], "at_the_interface": [{"form": "in place of Sc, 1.9 Å from the plane", "such_places_per_nm2": 1.16, "r²SCAN+rVV10": {"site_without_the_guest": {"neighbours": "9 Al at a mean 2.88 Å and 10 C at a mean 4.28 Å", "Voronoi_volume_A3": 20.9}, "guest_off_that_site_A": 0.35, "guest_to_neighbours_A": {"Al": [2.61, 2.61, 2.62, 2.83, 2.83, 2.83, 2.83, 2.84, 2.84]}, "guest_Voronoi_volume_A3": 18.8, "largest_move_of_the_host_A": 0.12, "guest_Bader_charge_e": -2.61, "segregation_energy_eV": -1.11}}, {"form": "in place of Sc, 1.9 Å from the plane", "such_places_per_nm2": 1.16, "r²SCAN+rVV10": {"site_without_the_guest": {"neighbours": "9 Al at a mean 2.88 Å and 10 C at a mean 4.28 Å", "Voronoi_volume_A3": 20.9}, "guest_off_that_site_A": 0.35, "guest_to_neighbours_A": {"Al": [2.61, 2.61, 2.62, 2.83, 2.83, 2.83, 2.84, 2.84, 2.84]}, "guest_Voronoi_volume_A3": 18.9, "largest_move_of_the_host_A": 0.12, "guest_Bader_charge_e": -2.61, "segregation_energy_eV": -1.11}}, {"form": "in place of Sc, 1.9 Å from the plane (the roomiest site)", "such_places_per_nm2": 1.16, "r²SCAN+rVV10": {"site_without_the_guest": {"neighbours": "9 Al at a mean 2.88 Å", "Voronoi_volume_A3": 20.9}, "guest_off_that_site_A": 0.35, "guest_to_neighbours_A": {"Al": [2.61, 2.61, 2.62, 2.83, 2.83, 2.83, 2.84, 2.84, 2.84]}, "guest_Voronoi_volume_A3": 19.0, "largest_move_of_the_host_A": 0.29, "guest_Bader_charge_e": -2.61, "segregation_energy_eV": -1.06}}, {"form": "in place of Sc, 4.3 Å from the plane (the tightest site)", "such_places_per_nm2": 3.47, "r²SCAN+rVV10": {"site_without_the_guest": {"neighbours": "12 Al at a mean 2.92 Å", "Voronoi_volume_A3": 17.5}, "guest_to_neighbours_A": {"Al": [2.7, 2.7, 2.7, 2.83, 2.83, 2.83, 2.83, 2.83, 2.83, 3.06, 3.06, 3.07]}, "guest_Voronoi_volume_A3": 16.3, "largest_move_of_the_host_A": 0.16, "guest_Bader_charge_e": -2.72, "segregation_energy_eV": -0.71}}], "lowest_form": {"segregation_energy_eV": {"r²SCAN+rVV10": -1.11, "rev-vdW-DF2": -1.06, "RPBE+D4": -0.85}, "agreement": "The methods agree on the sign. In r²SCAN+rVV10, rev-vdW-DF2 and RPBE+D4 the interface binds the guest. They span 0.26 eV, or 23% of the largest."}, "cohesion": {"method": "The cell is parted between its two materials by 13 Å of vacuum, with a dipole correction, and relaxed. The change in the work of separation is the guest's energy on the faces less that in its lowest form at the interface (Rice and Wang's measure), so a positive one strengthens it and a negative one embrittles it. This is ideal brittle parting, with no plasticity, and it matters only as far as the guest gathers there. r²SCAN+rVV10 relaxed 2 of the potential's forms on the faces. The two materials stay joined at the cell's second interface.", "lab_check": "This sort missed its lab check, of the sign of a guest's effect on adhesion. With the guest in the lowest form that counted on either face, r²SCAN (in some cases r²SCAN+rVV10) had the right sign in 12 of 13 cases where it lowers a measured adhesion, and in 6 of 11 where it raises one (3 of 11 before we found values on oxides' faces unsound, and stopped counting them). With the guest kept on the wire's face those were 9 of 13 and 9 of 11. Most of the measurements are loose, and a bare face can be far more reactive than a real one.", "with_the_guest_on_the_face_of_the_wire": {"form": "in place of Sc, 0.5 Å beneath the outermost plane of the face of Al3Sc, though open to the vacuum", "r²SCAN+rVV10": {"site_without_the_guest": {"neighbours": "9 Al at a mean 2.87 Å"}, "guest_off_that_site_A": 0.32, "guest_to_neighbours_A": {"Al": [2.61, 2.62, 2.62, 2.83, 2.83, 2.84, 2.84, 2.84, 2.84]}, "largest_move_of_the_host_A": 0.14, "guest_Bader_charge_e": -2.62, "change_in_work_function_eV": -0.01, "segregation_energy_eV": -1.09}, "change_in_work_of_separation_eV_per_guest": {"r²SCAN+rVV10": 0.02, "rev-vdW-DF2": 0.01, "RPBE+D4": 0.07}, "at_this_coverage": {"r²SCAN+rVV10": {"J_m2": 0.0, "percent_of_the_clean_work": 1.1}}, "agreement": "In RPBE+D4 it raises the work of this parting, which may not be the easiest. In r²SCAN+rVV10 and rev-vdW-DF2 the value is within 0.05 eV of zero. They span 0.06 eV, or 86% of the largest."}, "with_the_guest_on_the_face_of_the_other_material": "No form there counted, so there's no value, though that parting may be the easier one."}, "structure": {"about": "The lowest form at the interface, relaxed in r²SCAN+rVV10, in Å, from the guest outwards. The interface is normal to z.", "cell": [[8.655, 4.997, 0.0], [-8.655, 4.997, 0.0], [0.0, 0.0, 22.606]], "atoms": "W 0.00 0.00 0.00; Al 0.00 1.67 -2.01; Al -1.45 -0.85 -2.01; Al 1.45 -0.85 -2.01; Al -1.37 2.42 0.48; Al 1.38 2.42 0.49; Al -2.79 -0.03 0.49; Al 2.79 -0.03 0.48; Al -1.41 -2.41 0.48; Al 1.41 -2.41 0.49; Sc -2.89 1.66 -2.02; Sc 2.89 1.66 -2.02; Sc 0.00 -3.34 -2.02; C 0.06 -0.02 4.09; C -0.66 1.23 4.09; C -0.66 -1.27 4.09; C 1.50 -0.02 4.09; Al -1.44 0.82 -4.38; Al 1.45 0.83 -4.38; Al 0.00 -1.68 -4.37; C -2.11 1.23 4.10; C -2.11 -1.27 4.10; C 0.06 2.48 4.10; Al -1.42 4.15 -1.97; Al 1.43 4.15 -1.97; C 0.06 -2.52 4.10; Al -4.31 -0.86 -1.97; Al -2.88 -3.31 -1.97; Al 4.31 -0.85 -1.97; C 2.22 1.23 4.10; Al 2.89 -3.32 -1.97; C 2.22 -1.27 4.10; Al 0.00 4.95 0.47; Al 4.29 -2.48 0.48; Al -4.29 -2.48 0.48; C -2.83 -0.02 4.10; C 1.50 2.48 4.10; C 1.50 -2.52 4.10; Sc 0.00 3.32 -4.34; Sc -2.88 -1.67 -4.35; Sc 2.88 -1.67 -4.35; C -2.83 2.48 4.10; C -0.66 3.73 4.10; C -2.83 -2.52 4.10; C -0.66 -3.77 4.10; C 3.66 1.23 4.10; C 3.66 -1.27 4.10; Sc -5.77 0.00 0.32; Sc 5.77 0.00 0.32; C -2.11 3.73 4.09; C -4.27 -0.02 4.11; C -2.11 -3.77 4.09; C 4.38 -0.02 4.09; Al -2.89 3.32 -4.36; Al 2.89 3.32 -4.36; Al -4.33 0.82 -4.36; Al 4.34 0.82 -4.36; C -4.27 2.48 4.10; C -4.27 -2.52 4.10; C -4.99 1.23 4.11; C -4.99 -1.27 4.11; Sc 0.01 -0.02 -6.74; C 5.83 -0.02 4.09; Al -1.44 2.49 -6.72; Al 1.44 2.49 -6.72; Al -2.88 -0.02 -6.72; Al 2.89 -0.02 -6.72; Al -1.44 -2.51 -6.72; Al 1.45 -2.51 -6.72; C -0.71 1.22 7.43; C 0.73 1.22 7.43; C -1.43 -0.02 7.43; C 1.45 -0.02 7.43; C -0.71 -1.27 7.43; C 0.73 -1.27 7.43; C -6.43 1.23 4.11; C -6.43 -1.27 4.11; C -1.43 2.47 7.44; C 1.45 2.47 7.44; C -2.88 -0.02 7.44; C 2.89 -0.02 7.44; C -1.43 -2.52 7.44; C 1.45 -2.52 7.44; C -7.16 -0.02 4.11; C -2.88 2.47 7.44; C -3.60 1.22 7.44; C -0.71 3.72 7.45; C 2.89 2.47 7.44; C 0.73 3.72 7.45; Al 0.01 4.98 -6.72; C 3.61 1.22 7.44; Al -4.32 2.49 -6.72; Al 4.33 2.48 -6.71; C -3.60 -1.27 7.45; C -0.71 -3.77 7.44; C -2.88 -2.52 7.45; C 3.61 -1.27 7.45; C 0.73 -3.77 7.44; C 2.89 -2.52 7.45; Al -7.21 0.82 -4.36; Al 7.22 0.82 -4.36; Sc -5.77 -0.02 -6.73; Sc 5.78 -0.01 -6.73; C -5.04 1.22 7.45; C -5.04 -1.27 7.45; C 5.06 1.22 7.45; C 5.06 -1.27 7.45; Al 0.01 1.62 -9.12; Al -1.42 -0.84 -9.12; Al 1.43 -0.84 -9.12; C -5.76 -0.02 7.45; C 5.78 -0.02 7.44; C -8.60 -0.02 4.10; Sc -2.88 1.65 -9.05; Sc 2.89 1.65 -9.05; Sc 0.01 -3.35 -9.05; Al -4.34 -0.84 -9.12; Al 4.36 -0.84 -9.12; C -7.20 -0.02 7.45; C 7.22 -0.02 7.45; Al -5.76 1.62 -9.12; Al 5.78 1.62 -9.12; Al -1.41 0.79 11.06; Al 1.42 0.79 11.06; Al 0.01 -1.66 11.06; Al -7.18 -0.84 -9.12; Al 7.20 -0.84 -9.12; Sc 0.01 3.31 11.19; Sc -2.88 -1.69 11.19; Sc 2.89 -1.69 11.19; Al -4.35 0.80 11.05; Al 4.36 0.80 11.05; Al -5.76 -1.66 11.05; Al 5.78 -1.66 11.05; Al -7.18 0.79 11.05; Al 7.20 0.79 11.05"}, "run_times": ["r²SCAN+rVV10 stresses of the perfect crystal, for its lattice, in the DFT code (4 atoms): 7 s on 16 vCPUs (AMD EPYC).", "relaxations with the learned potential PET-MAD, which propose the guest's sites, 3 runs (108 to 136 atoms): 39 to 254 s each on 16 vCPUs (AMD EPYC, Intel Xeon).", "r²SCAN+rVV10 relaxation, 12 runs (108 to 136 atoms): 64 to 440 s each on 8 vCPUs (AMD EPYC, Intel Xeon).", "r²SCAN+rVV10 single point, with a search for lower electronic states, in the DFT code, 2 runs (108 atoms): 268 to 335 s each on 8 vCPUs (AMD EPYC).", "rev-vdW-DF2 stresses of the perfect crystal, for its lattice, in the DFT code (4 atoms): 7 s on 16 vCPUs (AMD EPYC).", "rev-vdW-DF2 single point, with a search for lower electronic states, in the DFT code, 2 runs (108 atoms): 114 to 263 s each on 8 vCPUs (AMD EPYC, Intel Xeon).", "RPBE+D4 stresses of the perfect crystal, for its lattice, in the DFT code (4 atoms): 8 s on 16 vCPUs (AMD EPYC).", "RPBE+D4 single point, with a search for lower electronic states, in the DFT code, 2 runs (108 atoms): 75 to 360 s each on 8 vCPUs (AMD EPYC, Intel Xeon).", "r²SCAN+rVV10 single point, with a search for lower electronic states, in the DFT code, 2 runs (136 atoms): 21 to 27 s each on one H200.", "r²SCAN+rVV10 single point, with a search for lower electronic states, in the DFT code, 4 runs (136 atoms): 272 to 407 s each on 16 vCPUs (Intel Xeon, Intel Xeon 6975P-C).", "rev-vdW-DF2 single point, with a search for lower electronic states, in the DFT code (136 atoms): 118 s on 16 vCPUs (AMD EPYC).", "rev-vdW-DF2 single point, with a search for lower electronic states, in the DFT code, 2 runs (136 atoms): 15 to 18 s each on one H200.", "RPBE+D4 single point, with a search for lower electronic states, in the DFT code (136 atoms): 92 s on 16 vCPUs (AMD EPYC).", "RPBE+D4 single point, with a search for lower electronic states, in the DFT code, 2 runs (136 atoms): 15 to 17 s each on one H200.", "r²SCAN+rVV10 single point, with a search for lower electronic states, in the DFT code (136 atoms): 32 s on one H100.", "rev-vdW-DF2 single point, with a search for lower electronic states, in the DFT code (136 atoms): 21 s on one H100.", "RPBE+D4 single point, with a search for lower electronic states, in the DFT code (136 atoms): 22 s on one H100."]}